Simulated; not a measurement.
{"formula": "HfMo2O8", "space_group": "C2/c", "property": "point defect", "of": {"defect": "Al on Hf's site"}, "method": {"name": "HSE06 supercell at one k-point, with the atoms held where r²SCAN left them after a search in PBEsol, and corrected for its size", "program": "VASP 6.6.1, with our DFT code for the band gap and the permittivities, and pydefect 0.10.1 for the correction", "known_error": "Only two deep acceptors' levels were checked, which were 0.06 and 0.13 eV deeper than measured."}, "notes": ["Charges from +3 to −1 were calculated, in a supercell of 88 atoms whose images lie 10.8 Å apart. There, at one mean-value k-point, away from Γ, VASP relaxed 16 defect structures with PBEsol, and then, with r²SCAN, the best at each charge that the defect held. A relaxation stops, often at its first step in the second functional, once it is predicted to gain under 4 meV more in the first or 8 meV in the second, and that gain is counted. One that runs out of steps may have up to 50 meV left. The size correction (after Kumagai and Oba) uses a static permittivity of 10.8 to 15.3 by axis.", "VASP then ran HSE06 on six of the defect's structures and on the perfect cell, with the atoms held. Those are the states that were stable in r²SCAN or might become so, and the hybrid hasn't tested any other charge. The valence-band top is the perfect cell's highest level, moved by r²SCAN's step from its k-point to the true top, and the gap of 4.4 eV is HSE06's by our DFT code. These values leave out spin–orbit coupling, which hardly changes the ground state's gap.", "The remaining notes are on the crystal's structure and ground state.", "In a wide-gap oxide of Ti, V, Nb, Ta, Mo or W, the gap in r²SCAN is typically 0 to 15% below the measured edge of absorption, by our tests."], "caution": "Some of these results are doubtful; see the notes after them.", "structure": {"cell": {"a": 11.453, "b": 7.882, "c": 7.444, "beta": 122.28}, "sites": [["Hf", "4e", 0, 0.0192, 0.25], ["Mo", "8f", 0.2179, 0.278, 0.7577], ["O", "8f", 0.0931, 0.1127, 0.58], ["O", "8f", 0.1333, 0.4629, 0.6639], ["O", "8f", 0.1451, 0.2034, 0.2873], ["O", "8f", 0.1534, 0.1644, 0.9381]], "relaxed_in": "r²SCAN", "starting_structure": "a calculated one from the Materials Project"}, "values": {"host_band_gap_eV": 4.38, "stable_charges": [3, 2, 1, -1], "transition_levels": [{"charges": "+3/+2", "above_valence_band_eV": 0.43, "below_conduction_band_eV": 3.95}, {"charges": "+2/+1", "above_valence_band_eV": 1.06, "below_conduction_band_eV": 3.32}, {"charges": "+1/-1", "above_valence_band_eV": 1.54, "below_conduction_band_eV": 2.84}]}, "ground_state": {"method": "r²SCAN", "program": "our DFT code", "energy_above_hull_meV_per_atom": 0, "magnetic_order": "none"}, "notes_on_the_results": {"notes": ["As the Fermi level rises through the gap, the defect's charge goes from +3 to +2, then +1, then −1. (+3/+2) lies 0.43 eV above the valence-band top and 3.95 eV below the conduction-band bottom. (+2/+1) lies 1.06 eV above the valence-band top and 3.32 eV below the conduction-band bottom. (+1/−1) lies 1.54 eV above the valence-band top and 2.84 eV below the conduction-band bottom. It takes more than one electron at once (negative U), and there the charge 0 lies 0.43 eV higher.", "Counting from the valence-band top, the study from r²SCAN's energies, in the same gap, has (+3/+2) at 0.22 eV; (+2/+1) at 1.16 eV; (+1/−1) at 1.42 eV.", "At a charge of −1, it has 6 O at 1.92 to 2.14 Å, where Hf had 8 O at 2.11 to 2.29 Å (of which 2 O are now 2.72 to 2.90 Å away), and lies 0.4 Å off the site. At a charge of +1, it has 6 O at 1.83 to 2.01 Å, where Hf had 8 O at 2.11 to 2.29 Å (of which 2 O are now 2.63 to 3.15 Å away), and lies 0.6 Å off the site, and 2 O atoms have moved 1.0 Å towards the defect's site. At a charge of +2, with one unpaired electron and 50% of the atoms' spin on one O, it has 6 O at 1.78 to 2.03 Å, where Hf had 8 O at 2.11 to 2.29 Å (of which 2 O are now 2.69 to 3.14 Å away), and lies 0.6 Å off the site, and 2 O atoms have moved 1.4 to 1.5 Å towards the defect's site. At a charge of +3, it has 6 O at 1.76 to 2.17 Å, where Hf had 8 O at 2.11 to 2.29 Å (of which 2 O are now 2.80 to 2.93 Å away), and lies 0.7 Å off the site, and one O atom has moved 1.4 Å towards the defect's site.", "At a charge of +2, HSE06 leaves a force of 2.3 eV/Å, net of any in the perfect cell, on an atom, so that state might gain up to some tenths of an eV by relaxing.", "This Al has no valence electron left to give once the defect's charge is −1, so at +1 and +3 the further holes are on the host's atoms, some of which may have formed a new bond. Only the nearest neighbours are listed, so longer bonds may be left out.", "In the study in r²SCAN, the last hole at a charge of +3 is bound hardly more deeply, if at all, than one that traps itself in the perfect crystal, which gains 0.54 eV with its self-interaction avoided. So it may belong or pass to the host, and that charge may not be stable. In such a compound of Mo, HSE06's gap may be too wide as well as too narrow, and the levels' depths err with it.", "Another form of this crystal is 3 meV per atom lower, so this one may be unstable to a distortion that this supercell can't hold."]}, "run_times": {"this_property": ["Our DFT code, r²SCAN single point (22 atoms, 36 k-points): 14 s on 4 vCPUs (AMD EPYC).", "Our DFT code, HSE06 single point with band energies (22 atoms, 3×3×3 k-mesh, bands at 3 k-points): 88 s on 16 vCPUs (AMD EPYC).", "Our DFT code, r²SCAN single point with band energies (22 atoms, 75 k-points, bands at 4 k-points): 17 s on 4 vCPUs (AMD EPYC).", "Our DFT code, r²SCAN DFPT Γ-point phonons, permittivity and Born charges with their ground state (22 atoms, 36 k-points, further k-points of its own for the field's response): 57 s on 16 vCPUs (AMD EPYC).", "pydefect, finite-size charge corrections, 32 runs: 2 to 6 s each on 4 vCPUs, summing to 99 s.", "Its runs, timed or not, include those on the perfect crystal, and the semilocal search for the defect's structures."]}}